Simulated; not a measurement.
{"formula": "C10H8N14Zn", "space_group": "P-1", "property": "refractive index and optical absorption", "method": {"name": "r²SCAN+rVV10 by independent particles, moved to HSE06's gap, without excitons, local fields, phonons or spin–orbit coupling", "program": "dft", "known_error": "In our tests on 54 crystals with direct gaps over 1.2 eV, it missed the refractive index measured below the gap by 3% on average, while Abbe numbers were about a quarter too high, and absorption near the edge was often only half the measured."}, "notes": ["Local fields would lower the index and the absorption most for light polarised perpendicular to its chains.", "The onsets share the error of HSE06's gap. In our tests on 150 semiconductors to which it gave 1 to 4 eV, HSE06 missed the measured gap by 0.3 eV on average, and was up to about 1 eV too narrow in ionic ones.", "The remaining notes are on the crystal's structure and ground state.", "r²SCAN makes azides too stable beside N₂. So an azide can seem stable though the real one would release energy by giving off N₂.", "The gap in r²SCAN+rVV10 is typically 20 to 30% too narrow, by our tests."], "structure": {"cell": {"a": 8.083, "b": 8.125, "c": 11.707, "alpha": 109.82, "beta": 90.24, "gamma": 99.67}, "sites": [["Zn", "2i", 0.2007, 0.0178, 0.4808], ["C", "2i", 0.1561, 0.0573, 0.1217], ["C", "2i", 0.1666, 0.0018, 0.2202], ["C", "2i", 0.1698, 0.2388, 0.1427], ["C", "2i", 0.1951, 0.3576, 0.2627], ["C", "2i", 0.2036, 0.2883, 0.3549], ["C", "2i", 0.2583, 0.7466, 0.5963], ["C", "2i", 0.2909, 0.0285, 0.7372], ["C", "2i", 0.3177, 0.6792, 0.6787], ["C", "2i", 0.3505, 0.9744, 0.8268], ["C", "2i", 0.3649, 0.7966, 0.797], ["N", "2i", 0.026, 0.1765, 0.5803], ["N", "2i", 0.0559, 0.2924, 0.6773], ["N", "2i", 0.0852, 0.4051, 0.7705], ["N", "2i", 0.1599, 0.2882, 0.0397], ["N", "2i", 0.1734, 0.4476, 0.0534], ["N", "2i", 0.1847, 0.5855, 0.0492], ["N", "2i", 0.1892, 0.1143, 0.3354], ["N", "2i", 0.2465, 0.918, 0.6231], ["N", "2i", 0.3466, 0.8274, 0.3639], ["N", "2i", 0.4089, 0.2387, 0.5658], ["N", "2i", 0.4279, 0.7479, 0.8901], ["N", "2i", 0.4419, 0.5919, 0.8681], ["N", "2i", 0.464, 0.4561, 0.8632], ["N", "2i", 0.469, 0.7959, 0.3998], ["H", "2i", 0.1386, 0.9615, 0.0302], ["H", "2i", 0.1586, 0.8623, 0.2069], ["H", "2i", 0.208, 0.5, 0.2833], ["H", "2i", 0.2235, 0.3741, 0.4494], ["H", "2i", 0.2189, 0.662, 0.5034], ["H", "2i", 0.2805, 0.1662, 0.7567], ["H", "2i", 0.3288, 0.5402, 0.6515], ["H", "2i", 0.388, 0.0683, 0.9174]], "relaxed_in": "r²SCAN+rVV10", "starting_structure": "a measured one from the Crystallography Open Database"}, "values": {"refractive_index_at_long_wavelengths": 1.88, "electronic_permittivity": 3.55, "refractive_index_at_589_nm": 1.95, "refractive_index_at_589_nm_by_polarisation": {"at 25° from a": 1.61, "at 39° from c": 1.97, "at 16° from b": 2.21}, "birefringence_at_long_wavelengths": 0.533, "birefringence_at_589_nm": 0.599, "abbe_number": 19, "onset_of_direct_absorption_at_1_per_μm_eV": 3.91, "onset_above_band_gap_eV": 0.21, "onset_of_direct_absorption_at_10_per_μm_eV": 4.84, "direct_absorption_at_589_nm_per_μm": 0, "efficiency_of_an_ideal_solar_cell_0.5_μm_thick_by_direct_absorption_percent": 0.2}, "ground_state": {"method": "r²SCAN+rVV10", "program": "dft", "energy_above_hull_meV_per_atom": 377, "magnetic_order": "none"}, "notes_on_the_results": {"notes": ["Every transition is moved up by 0.96 eV, which makes the least direct gap 3.73 eV, as in HSE06. The band gap in HSE06 is 3.70 eV, and without phonons nothing is absorbed between the two.", "The transition across r²SCAN+rVV10's least direct gap, at Γ, is forbidden or nearly so: its Kane energy 2|p|²/m is under 0.01 eV. The first transition at that point whose mean Kane energy is 1 eV or more lies 1.24 eV higher.", "Some polarisation reaches 1 per μm at 3.87 eV, and at 4.02 eV all of them do, a spread of 0.15 eV. The first polarisation lies at 12° from b and the last at 42° from c, 85° apart.", "Up to 11 eV, the mean ε₂, smoothed by 0.1 eV, has 5 peaks, of which the lowest in energy and the most prominent are 7.9 at 5.1 eV, 7.1 at 6.6 eV, 6.0 at 7.1 eV and 2.1 at 8.4 eV."]}, "run_times": {"this_property": ["HSE06 single point with band energies (66 atoms, 12 k-points, bands at 7 k-points): 40 s on 32 vCPUs (AMD EPYC).", "r²SCAN+rVV10 single point with independent-particle optics (66 atoms, 32 k-points, 16-point k-mesh for the optics, 297 bands, k·p interpolation between the k-points): 69 s on 16 vCPUs (AMD EPYC).", "r²SCAN+rVV10 single point with independent-particle optics (66 atoms, 32 k-points, 1 k-point for the optics, 95 empty bands): 50 s on 16 vCPUs (AMD EPYC).", "Together these used 53 vCPU-minutes."]}}